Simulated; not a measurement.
{"title": "A matched pair for the selective deposition of HfO₂: Hf(MeCp)₂Me₂, with no inhibitor, on Cu(111) and on SiOCH", "precursor": "Hf(MeCp)₂Me₂ [dimethylbis(methylcyclopentadienyl)hafnium]", "series": ["Selective deposition: each precursor, with no inhibitor, on two surfaces. The first is bare Cu(111), and the second is methylated amorphous SiO₂ (a model of SiOCH), with 2.8 Si–CH₃ and 1.4 OH per nm²", "Selective deposition: Hf(MeCp)₂Me₂ [dimethylbis(methylcyclopentadienyl)hafnium], with no inhibitor, on two surfaces. The first is bare Cu(111), and the second is each member in turn"], "method": "Plane-wave PAW DFT, on periodic slabs. Learned potentials quenched any glass and proposed the poses and paths, and r²SCAN+rVV10 refined the lowest, so it gives the structures, bond lengths and charges. The other functionals' energies are single points on those structures, with hybrids only where the slab has a gap. A lower pose or path may exist, and only a few sorts of first reaction were searched.", "known_errors": "Such calculations failed our test of whether they predict a measured selectivity. A kinetic rule, which we fixed beforehand, turned their energies into a call of growth on one surface, on the other, or with no selectivity. It was right for 22 of 50 published cases (44%), where always saying “no selectivity” is right for 25. Of the 25 selective cases it got 6 and had 3 backwards, and it called 9 of the other 25 selective. Where all the functionals agreed it was right for 19 of 38. On 24 further cases it got 11, as does that same guess. This tests the slabs, the energies and that rule together, and says nothing of any one energy's accuracy. The simpler comparisons of rates that are given here weren't tested themselves, and neither they nor the methods' agreement should be read as a forecast of whether or where a film grows. Each surface is one small, ideal patch, which is taken to stay as it is. A rate is that of the most reactive site that was found, however scarce, so a face with few such sites can seem as reactive as one with many. Steps, grain boundaries, dirt, later reactions, the precursor's decomposition in the gas and the growth of nuclei are left out, so a ratio of first steps' rates isn't a film's selectivity. This method's transition states missed our check against measurements: r²SCAN+rVV10 put 18 of 19, mostly of small molecules on silicon and metals, lower against the gas than experiments do, and was off by 0.38 eV on average (76% of their mean size, or 3.7 decades in a rate at 250 °C), and rev-vdW-DF2 by 0.30 eV (59%). A second check judged r²SCAN+rVV10's mean errors by pass marks that we fixed beforehand. Its measurements are mostly of small molecules, and its desorptions mostly of weakly bound ones, near 200 K. The 55 free-energy barriers to desorption from metals were 22% off, mostly too high, which passes, but is no better than guessing one value for all (rev-vdW-DF2 was 30% off, mostly too low, and misses). Without Au and Ag r²SCAN+rVV10's error is 32%, which would miss. The 31 on bare oxides and graphite were 18% off, which passes (rev-vdW-DF2 was 29% off, and misses). The 20 prefactors of desorption were 1.5 decades off, mostly too high, which only just passes, but is no better than guessing one value for all. The 16 free-energy barriers to a first reaction on metals were 26% off, mostly too low, which misses (rev-vdW-DF2 was 26% off, mostly too low, and misses). The 14 free-energy barriers to a layer's decomposition on metals were 51% off, mostly too high, which misses, and is no better than guessing one value for all (rev-vdW-DF2 was 50% off, and misses). The worst was four times too high, in a perfect layer that left its fragments no free site, and 3 more layers gave no value. The 10 chances that a precursor reacts at a collision were 4.2 decades off, too high in 8, which misses, and is no better than guessing one value for all (rev-vdW-DF2 was 4.0 decades off, too high in 8, and misses). About half of those references are our estimates from the dose that saturates a face, whereas the calculation is for its best site. The 12 chances that H₂ or CH₄ reacts at a collision with a metal were 1.6 decades off, too high in 12, which passes (rev-vdW-DF2 was 1.0 decades off, too high in 10, and passes). The 43 full layers' densities were 27% off, which misses. On metals the outcome was right for 42 of 43 molecules that react on heating, and 18 of 27 that leave whole, which misses. Another 5 of its slowest cases hadn't ended. No rate was checked for a precursor of Mo, Ru or Hf, on a native oxide, or for any precursor on a layer. The SiOCH slab may not be in its lowest form. ", "definitions": "Energies are electronic ones, in eV, with no zero-point term. A binding energy, a top and a reaction energy count from the surface and the molecule apart, and are negative where they lie lower. A reaction's top is its highest saddle, or what stands in for one, and its products may lie higher still. Its barrier is that top above the whole molecule's bound state, as it's given. No barrier was searched between that state and the gas or a path's start, so the desorption barrier is taken as the binding's size. A reaction's values are those of the site where its path was followed, and its product may lie lower at another. A table of the fastest reaction's rates takes each method's own fastest at each temperature. A star marks what is bound to the surface, and ·H a molecule or ligand that has taken up a hydrogen.", "rates": {"about": "Rates are by transition-state theory, from each named method's energies on r²SCAN+rVV10's structures, with a value for each temperature. The spread is the range of the methods' logarithms. rev-vdW-DF2 and optB88-vdW are close kin, so their agreement shows little. Gases are ideal, with their translation, rigid rotation, symmetry number and spin. Calculated vibrations are r²SCAN+rVV10's harmonic ones, of the whole molecule and of the surface's light atoms that it engages. A small imaginary one counts as real, and any under 50 cm⁻¹ is raised to that. Estimated vibrations come from a rule of ours, which turns a gas's rigid motions into soft vibrations and is fitted to calculated ones, so their prefactors are only typical ones. On 919 calculated states, most of them outside that fit, it misses the free energy's thermal part by 12% on average (about 13-fold in a rate at 280 °C), and by far more with bulky ligands, so it's shifted to match a like calculated state where there is one. Every site is taken to cover 0.2 nm², to match the calculated one, to ignore its neighbours and to trap each molecule that strikes it while it's empty. Desorption follows from that by detailed balance. “At once” marks a constant over kT/h, about 10¹³ s⁻¹, where this theory fails and no spread is given. A reaction's rate is how fast an unreacted site is converted for good, if that were its only reaction. A product can fall back until its by-product leaves, or until a further step uses it up, which is assumed to take a second. Only the time that a site spends unreacted is counted, so a rate can exceed that step's. An H atom that splits off an arriving molecule on a metal is assumed not to return. The rate includes the wait for a molecule, so it can't exceed the collisions, and methods that all reach that limit may still differ on the barrier. Tunnelling, other conformers and a weakly bound molecule's free gliding are left out, so the spread isn't the whole error. These are single steps on an ideal face, and not rates of growth.", "celsius": [150, 250, 350], "pressures_Pa": {"precursor": 10}}, "surfaces": {"Cu(111)": {"is": "bare Cu(111)", "work_function_eV": {"r²SCAN+rVV10": 4.94}}, "SiOCH": {"is": "methylated amorphous SiO₂ (a model of SiOCH), with 2.8 Si–CH₃ and 1.4 OH per nm²", "note": "This is one patch of 1.5 nm² of one glass, whose sites differ from each other and from other patches'. It has strained small rings, and hollows about 5 Å deep. Its methyls are all on top, where a real low-k film also has them inside, and often pores.", "slab's_band_edges_from_the_vacuum_eV": {"r²SCAN+rVV10": {"highest_filled": -7.73, "lowest_empty": -1.43}, "HSE06-D3(BJ)": {"highest_filled": -8.57, "lowest_empty": -1.24}}}}, "precursor_on_the_clean_surfaces": {"Cu(111)": {"cell": "1.48 nm², 108 atoms before the gas, 3×3 k-points and 510 eV", "whole_molecule": {"held_by": "no bond or hydrogen bond, going by distances", "shortest_distances_Å": {"its H to the face's Cu": 2.05}, "bader_charge_of_the_bound_molecule_e": 0.04, "binding_energy_eV": {"r²SCAN+rVV10": -1.14, "rev-vdW-DF2": -0.84, "optB88-vdW": -1.02, "spread": "0.30 eV (26%)"}, "vibrations": "calculated", "desorption": {"log10_prefactor_per_second_at_250_C": 17.0, "log10_rate_constant_per_second": {"r²SCAN+rVV10": [4.0, 6.5, 8.2], "rev-vdW-DF2": [7.6, 9.4, 10.6], "optB88-vdW": [5.4, 7.7, 9.1], "spread": [3.6, 2.9, 2.4]}}}, "fastest_reaction_by_r²SCAN+rVV10_at_250_C": {"equation": "Hf(MeCp)₂Me₂ → C₁₄H₁₉Hf* + H*, by C–H scission", "doubts": ["Some of these results are doubtful; see the notes after them."], "sort": "scission of one of its C–H bonds", "lengths_at_its_top_Å": {"C–H, parting": 1.65}, "bader_charge_of_the_gas's_atoms_at_its_end_e": -0.73, "barrier_eV": {"r²SCAN+rVV10": 1.26, "rev-vdW-DF2": 1.38, "optB88-vdW": 1.51, "spread": "0.25 eV (20%)"}, "top_eV": {"r²SCAN+rVV10": 0.11, "rev-vdW-DF2": 0.54, "optB88-vdW": 0.49, "spread": "0.43 eV (391%)"}, "reaction_energy_eV": {"r²SCAN+rVV10": -0.95, "rev-vdW-DF2": -0.36, "optB88-vdW": -0.43, "spread": "0.59 eV (62%)"}, "vibrations": "calculated", "log10_prefactor_per_second_at_250_C": 12.7, "notes_on_the_results": {"doubts": ["By r²SCAN+rVV10 at 250 °C its H could return within a second, so its rate holds only if that H is carried off.", "Its reaction energy is that of a lower form of the product, to which no way was calculated."]}}, "log10_rate_of_the_fastest_reaction_per_site_per_second": {"r²SCAN+rVV10": [-0.9, -0.5, -0.5], "rev-vdW-DF2": [-5.5, -4.6, -3.9], "optB88-vdW": [-5.0, -4.1, -3.5], "spread": [4.6, 4.1, 3.4]}, "other_reactions": [{"equation": "Hf(MeCp)₂Me₂ → Hf(MeCp)₂Me* + Me*", "r²SCAN+rVV10": {"top_eV": -0.47, "reaction_energy_eV": -1.13}, "notes_on_the_results": {"doubts": ["At 250 °C its product mostly falls back."]}}, {"equation": "Hf(MeCp)₂Me₂ → Hf(MeCp)Me₂* + MeCp*", "doubts": ["Some of these results are doubtful; see the notes after them."], "r²SCAN+rVV10": {"top_eV": 0.12, "reaction_energy_eV": -1.25}, "notes_on_the_results": {"doubts": ["Its saddle is very loose, or another motion's.", "Its reaction energy is that of a lower form of the product, to which no way was calculated."]}}]}, "SiOCH": {"cell": "1.45 nm², 109 atoms before the gas, 1×1 k-points and 540 eV", "whole_molecule": {"held_by": "no bond or hydrogen bond, going by distances", "shortest_distances_Å": {"its H to the face's H": 1.83}, "bader_charge_of_the_bound_molecule_e": 0.03, "binding_energy_eV": {"r²SCAN+rVV10": -0.81, "rev-vdW-DF2": -0.74, "optB88-vdW": -1.02, "HSE06-D3(BJ)": -0.95, "ωB97M-V": -0.89, "spread": "0.28 eV (35%)"}, "vibrations": "calculated", "desorption": {"log10_prefactor_per_second_at_250_C": 17.7, "log10_rate_constant_per_second": {"r²SCAN+rVV10": [9.4, 11.0, 12.1], "rev-vdW-DF2": [10.3, 11.7, 12.7], "optB88-vdW": [6.9, 9.0, 10.4], "HSE06-D3(BJ)": [7.8, 9.7, 11.0], "ωB97M-V": [8.5, 10.3, 11.4], "spread": [3.4, 2.7, 2.3]}}}, "fastest_reaction_by_r²SCAN+rVV10_at_250_C": {"equation": "O–H* + Hf(MeCp)₂Me₂ → O–Hf(MeCp)₂Me* + CH₄", "sort": "exchange of its Me with the face's O–H", "lengths_at_its_top_Å": {"O–H, parting": 1.11, "Hf–C, parting": 2.43, "H–C, forming": 1.51, "Hf–O, forming": 2.54}, "barrier_eV": {"r²SCAN+rVV10": 0.43, "rev-vdW-DF2": 0.45, "optB88-vdW": 0.43, "HSE06-D3(BJ)": 0.49, "ωB97M-V": 0.49, "spread": "0.06 eV (14%)"}, "top_eV": {"r²SCAN+rVV10": -0.38, "rev-vdW-DF2": -0.29, "optB88-vdW": -0.59, "HSE06-D3(BJ)": -0.46, "ωB97M-V": -0.4, "spread": "0.30 eV (79%)"}, "reaction_energy_with_the_by_product_in_the_gas_eV": {"r²SCAN+rVV10": -2.62, "rev-vdW-DF2": -2.52, "optB88-vdW": -2.84, "HSE06-D3(BJ)": -2.73, "ωB97M-V": -2.7, "spread": "0.32 eV (12%)"}, "desorption_barrier_of_the_by_product_eV": {"r²SCAN+rVV10": 0.15, "rev-vdW-DF2": 0.15, "optB88-vdW": 0.21, "HSE06-D3(BJ)": 0.17, "ωB97M-V": 0.17, "spread": "0.06 eV (40%)"}, "vibrations": "calculated", "log10_prefactor_per_second_at_250_C": 11.2}, "log10_rate_of_the_fastest_reaction_per_site_per_second": {"r²SCAN+rVV10": [1.7, 0.8, 0.3], "rev-vdW-DF2": [0.6, 0.0, -0.4], "optB88-vdW": [3.9, 2.9, 2.0], "HSE06-D3(BJ)": [2.6, 1.6, 0.9], "ωB97M-V": [1.9, 1.0, 0.4], "spread": [3.3, 2.9, 2.4]}, "other_reactions": [{"equation": "O–H* + Hf(MeCp)₂Me₂ → O–Hf(MeCp)Me₂* + MeCpH", "r²SCAN+rVV10": {"top_eV": 0.47, "reaction_energy_with_the_by_product_in_the_gas_eV": -0.43}}]}}, "comparison": {"about": "These are calculated steps on ideal slabs, and no forecast of whether or where a film grows, even where the methods agree. A rule that we built on such steps called 22 of 50 published cases of selective deposition rightly (44%), where always saying “no selectivity” gets 25. What follows comes from the same states as the rates above. The precursor's uptake is how often an empty site gains it for at least a second. Where the bound molecule stays that long, every collision is assumed to count, less any that a calculated saddle before that state turns back. Otherwise it's the collisions times the chance of its likeliest reaction that leaves its central atom there. It has a range where a product can fall back or carry that atom off, or where the whole molecule, if it ignored its neighbours, would fill most sites but leaves within a second, as the further step that uses that state up takes a second or no time. Where r²SCAN+rVV10 has a by-product leave within that second, its calculated exit is the further step, and gives no range.", "log10_of_the_precursor's_uptake_on_Cu(111)_over_that_on_SiOCH": {"r²SCAN+rVV10": ["-2.1 to 2.5", "-1.3 to 1.1", "-0.8 to 1.0"], "rev-vdW-DF2": ["-6.1 to -3.0", "-4.5 to -2.3", "-3.4 to -1.9"], "optB88-vdW": ["-8.8 to -5.3", "-7.0 to -4.5", "-5.5 to -3.8"], "spread": [7.8, 5.7, 4.8]}, "at_250_C": "By r²SCAN+rVV10, on Cu(111) the precursor is taken up by reacting (Hf(MeCp)₂Me₂ → C₁₄H₁₉Hf* + H*, by C–H scission), at about 10^0 s⁻¹, or at about 10^2 s⁻¹ if the product of another path (Hf(MeCp)₂Me₂ → Hf(MeCp)₂Me* + Me*), which can fall back, is used up at once. On Cu(111) that holds only if the H that it loses doesn't return. On SiOCH the precursor is taken up by reacting (O–H* + Hf(MeCp)₂Me₂ → O–Hf(MeCp)₂Me* + CH₄), at about 10^1 s⁻¹. Its calculated uptake is left undecided between the two by r²SCAN+rVV10, but at least tenfold faster on SiOCH by rev-vdW-DF2 and optB88-vdW."}, "run_times": {"about": "Measured hours of all the calculations that this pair draws on, most of which other records share. A card is a GPU.", "programs": ["dft", "dft", "PET-MAD-S 1.6.0", "dft-python", "simple-dftd3 1.7"], "r²SCAN+rVV10": {"core_hours": 2213.25}, "rev-vdW-DF2": {"core_hours": 126.26}, "optB88-vdW": {"core_hours": 113.88}, "HSE06-D3(BJ)": {"core_hours": 14.71, "card_hours": 0.01}, "ωB97M-V": {"core_hours": 66.18, "card_hours": 0.02}, "searches, and other runs": {"core_hours": 331.19, "card_hours": 0.08}}}